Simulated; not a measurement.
{"material": "Ce(111) on TiB(101) (FeB structure)", "family": "metal films on borides", "design": {"metal": "Ce(111)", "substrate": "TiB(101)"}, "interface": "Ce(111) on TiB(101) (FeB structure)", "metal_structure": "fcc", "model": "A clean film on a clean face, at 0 K. It is strained to a common cell with at least six of its atoms to a layer, and never to a smaller one or a multiple of that, even where the two lattices match, so it usually meets the face at many different sites. The work of adhesion is the work to part them, or twice the metal's surface energy if that is less. The contact angle follows from it by the Young–Dupré equation.", "method": "r²SCAN+rVV10 with PAW at 450 eV, in the DFT code. The learned potential PET-MAD searched for the face's reconstruction and the film's placing, and DFT relaxed the lowest that it found, with the ceramic's lower half held and the film's outer layers rigid. There is no dipole correction. Each material's crystal and surface energy, and an insulator's band edges, were calculated once beforehand, and aren't among this design's timed runs.", "check_against_measurements": {"summary": "The work of adhesion was compared with published wetting, mostly read at second hand (Samsonov 1973, Passerone 2006 and 2007, and others). Nearly all is of liquid drops, whose works were divided by 0.78, the median ratio of the liquids' measured tensions to the calculated surface energies. On 18 pairs, changes were 1.21 J/m² off, against 1.36 for predicting none. All 18 were calculated to wet fully, though 13 were measured at over 90°, perhaps on oxidised faces. Each value is then twice the metal's surface energy, whatever the substrate. With one disputed pair, Cu on TiB₂, the method is no better than predicting no change. The height is unchecked. Those pairs are all on TiB₂, ZrB₂ and HfB₂, so the other borides are unchecked, as are films of Sb, Bi and compounds.", "properties": {"work of adhesion": {"bar": "missed, with an error in a change of 1.21 J/m² where at most 0.45 was allowed, and 55% of signs right where 80% were needed", "least_change_taken_as_resolved": "1.3 J/m²"}}}, "caution": "Some of these results are doubtful; see the notes after them.", "work_of_adhesion_J_per_m2": 2.87, "work_to_part_J_per_m2": 3.57, "work_to_part_before_sides_relax_J_per_m2": 4.4, "work_to_part_by_PET_MAD_J_per_m2": 3.47, "given_back_as_sides_relax_J_per_m2": {"film": 0.6, "ceramic": 0.24}, "contact_angle_degrees": 0, "metal_surface_energy_J_per_m2": 1.44, "ceramic_surface_energy_mean_of_both_faces_J_per_m2": 3.3, "first_layer_above_highest_ceramic_atom_angstrom": 1.78, "first_layer_to_nearest_ceramic_atom": {"Ce–Ti": {"least_angstrom": 2.88, "mean_angstrom": 3.13, "film_atoms": 10, "film_atoms_near_the_least": 8, "near_means_within_angstrom": 0.35}, "Ce–B": {"least_angstrom": 2.56, "mean_angstrom": 2.74, "film_atoms": 10, "film_atoms_near_the_least": 8, "near_means_within_angstrom": 0.35}}, "in_the_top_angstrom_of_a_cell_of_the_bare_face": "1 Ti and 3 B", "area_angstrom2": 92.6, "film_principal_strains": [0.0575, -0.053], "angle_as_laid_between_film_shortest_in_plane_bond_and_face_shortest_repeat_degrees": 12.8, "k_mesh": [3, 2, 1], "crystals": ["TiB is indexed in Pnma, with a = 6.091 Å, b = 3.044 Å, c = 4.550 Å, as DFT relaxed it. It started from the Crystallography Open Database's entry 9008946, which PET-MAD relaxed first."], "structure_relaxed_by_PET_MAD": {"cell_angstrom": [[-7.603, 3.044, 0.0], [-7.603, -9.133, 0.0], [0.0, 0.0, 30.986]], "elements": ["Ti", "Ti", "Ti", "Ti", "Ti", "Ti", "Ti", "Ti", "Ti", "Ti", "Ti", "Ti", "B", "B", "B", "B", "B", "B", "B", "B", "B", "B", "B", "B", "B", "B", "B", "B", "Ti", "Ti", "Ti", "Ti", "Ti", "Ti", "Ti", "Ti", "Ti", "Ti", "Ti", "Ti", "Ti", "Ti", "Ti", "Ti", "B", "B", "B", "B", "B", "B", "B", "B", "B", "B", "B", "B", "B", "B", "B", "B", "Ti", "Ti", "Ti", "Ti", "Ti", "Ti", "Ti", "Ti", "Ti", "Ti", "Ti", "Ti", "Ti", "Ti", "Ti", "Ti", "B", "B", "B", "B", "B", "B", "B", "B", "B", "B", "B", "B", "B", "B", "B", "B", "Ti", "Ti", "Ti", "Ti", "Ce", "Ce", "Ce", "Ce", "Ce", "Ce", "Ce", "Ce", "Ce", "Ce", "Ce", "Ce", "Ce", "Ce", "Ce", "Ce", "Ce", "Ce", "Ce", "Ce", "Ce", "Ce", "Ce", "Ce", "Ce", "Ce", "Ce", "Ce", "Ce", "Ce", "Ce", "Ce", "Ce", "Ce", "Ce", "Ce", "Ce", "Ce", "Ce", "Ce"], "positions_angstrom": [[-10.372, -3.806, 5.5], [-10.372, -0.762, 5.5], [-10.372, -6.85, 5.5], [-2.769, -0.762, 5.5], [-8.038, -5.328, 5.898], [-8.038, -2.284, 5.898], [-8.038, -8.373, 5.898], [-8.038, 0.76, 5.898], [-12.524, -5.328, 6.732], [-4.921, -5.328, 6.732], [-4.921, 0.76, 6.732], [-4.921, -2.284, 6.732], [-6.701, -6.85, 7.024], [-6.701, -3.806, 7.024], [-6.701, 2.282, 7.024], [-6.701, -0.762, 7.024], [-10.192, -5.328, 7.208], [-10.192, -2.284, 7.208], [-2.59, 0.76, 7.208], [-2.59, -2.284, 7.208], [-11.029, -3.806, 7.711], [-3.426, -3.806, 7.711], [-11.029, -6.85, 7.711], [-3.426, -0.762, 7.711], [-14.543, -5.328, 7.935], [-6.94, -5.328, 7.935], [-6.94, 0.76, 7.935], [-6.94, -2.284, 7.935], [-8.71, -3.806, 8.189], [-8.71, -0.762, 8.189], [-8.71, -6.85, 8.189], [-1.108, -0.762, 8.189], [-13.153, -3.806, 9.075], [-5.55, -3.806, 9.075], [-13.153, -6.85, 9.075], [-5.55, -0.761, 9.075], [-10.775, -5.328, 9.488], [-10.775, -2.284, 9.488], [-3.172, 0.761, 9.488], [-3.172, -2.284, 9.488], [-7.636, -5.327, 10.375], [-7.636, -2.283, 10.375], [-7.636, -8.372, 10.375], [-7.636, 0.761, 10.375], [-9.408, -3.805, 10.641], [-9.409, -0.761, 10.641], [-9.407, -6.849, 10.638], [-1.804, -0.761, 10.639], [-12.909, -5.326, 10.849], [-5.307, -5.327, 10.855], [-5.306, 0.76, 10.845], [-5.306, -2.285, 10.851], [-6.142, -6.846, 11.354], [-6.142, -3.807, 11.356], [-6.143, 2.285, 11.346], [-6.142, -0.764, 11.347], [-9.658, -5.327, 11.586], [-9.658, -2.284, 11.586], [-2.056, 0.761, 11.586], [-2.055, -2.283, 11.586], [-11.424, -3.804, 11.847], [-3.82, -3.807, 11.85], [-11.425, -6.848, 11.834], [-3.82, -0.764, 11.837], [-8.306, -3.809, 12.742], [-8.307, -0.763, 12.738], [-8.305, -6.848, 12.739], [-0.702, -0.76, 12.738], [-13.534, -5.325, 13.107], [-5.915, -5.33, 13.129], [-5.933, 0.761, 13.094], [-5.915, -2.289, 13.117], [-10.377, -5.337, 14.078], [-10.382, -2.29, 14.088], [-2.761, 0.767, 14.058], [-2.767, -2.28, 14.077], [-12.148, -3.805, 14.308], [-4.535, -3.803, 14.325], [-12.147, -6.848, 14.256], [-4.527, -0.761, 14.258], [-8.072, -5.334, 14.541], [-8.073, -2.288, 14.522], [-8.053, -8.372, 14.544], [-8.06, 0.765, 14.534], [-8.858, -3.812, 14.997], [-8.848, -0.764, 14.986], [-8.85, -6.856, 14.996], [-1.231, -0.754, 15.002], [-12.423, -5.339, 15.101], [-4.829, -5.33, 15.191], [-4.81, 0.762, 15.066], [-4.814, -2.261, 15.171], [-6.559, -6.861, 15.454], [-6.572, -3.791, 15.429], [-6.548, 2.28, 15.435], [-6.552, -0.746, 15.392], [-11.358, -6.922, 16.901], [-16.188, -8.412, 17.238], [-16.246, -11.421, 17.218], [-18.645, -6.761, 16.806], [-18.669, -9.888, 16.899], [-11.155, -3.906, 16.903], [-20.994, -7.832, 18.029], [-21.025, -11.098, 18.103], [-16.179, -5.294, 17.299], [-16.352, -2.351, 17.248], [-11.262, -5.876, 20.242], [-14.056, -7.17, 19.586], [-14.948, -10.289, 20.332], [-16.628, -5.367, 20.031], [-17.104, -8.29, 19.865], [-18.182, -11.842, 20.192], [-19.568, -6.028, 20.159], [-20.436, -9.681, 20.499], [-13.603, -4.179, 19.78], [-23.542, -10.781, 19.956], [-10.009, -4.445, 22.818], [-13.05, -5.663, 22.818], [-13.81, -9.012, 22.818], [-15.331, -3.532, 22.818], [-16.091, -6.88, 22.818], [-16.852, -10.229, 22.818], [-18.372, -4.75, 22.818], [-19.132, -8.098, 22.818], [-19.893, -11.447, 22.818], [-22.174, -9.316, 22.818], [-12.543, -7.489, 25.486], [-15.584, -8.707, 25.486], [-16.345, -12.056, 25.486], [-17.865, -6.576, 25.486], [-18.626, -9.925, 25.486], [-11.783, -4.141, 25.486], [-20.906, -7.794, 25.486], [-21.667, -11.142, 25.486], [-14.824, -5.358, 25.486], [-17.105, -3.227, 25.486]]}, "structure_relaxed_by_DFT": {"cell_angstrom": [[-7.603, 3.044, 0.0], [-7.603, -9.133, 0.0], [0.0, 0.0, 30.986]], "elements": ["Ti", "Ti", "Ti", "Ti", "Ti", "Ti", "Ti", "Ti", "Ti", "Ti", "Ti", "Ti", "B", "B", "B", "B", "B", "B", "B", "B", "B", "B", "B", "B", "B", "B", "B", "B", "Ti", "Ti", "Ti", "Ti", "Ti", "Ti", "Ti", "Ti", "Ti", "Ti", "Ti", "Ti", "Ti", "Ti", "Ti", "Ti", "B", "B", "B", "B", "B", "B", "B", "B", "B", "B", "B", "B", "B", "B", "B", "B", "Ti", "Ti", "Ti", "Ti", "Ti", "Ti", "Ti", "Ti", "Ti", "Ti", "Ti", "Ti", "Ti", "Ti", "Ti", "Ti", "B", "B", "B", "B", "B", "B", "B", "B", "B", "B", "B", "B", "B", "B", "B", "B", "Ti", "Ti", "Ti", "Ti", "Ce", "Ce", "Ce", "Ce", "Ce", "Ce", "Ce", "Ce", "Ce", "Ce", "Ce", "Ce", "Ce", "Ce", "Ce", "Ce", "Ce", "Ce", "Ce", "Ce", "Ce", "Ce", "Ce", "Ce", "Ce", "Ce", "Ce", "Ce", "Ce", "Ce", "Ce", "Ce", "Ce", "Ce", "Ce", "Ce", "Ce", "Ce", "Ce", "Ce"], "positions_angstrom": [[-10.372, -3.806, 5.5], [-10.372, -0.762, 5.5], [-10.372, -6.85, 5.5], [-2.769, -0.762, 5.5], [-8.038, -5.328, 5.898], [-8.038, -2.284, 5.898], [-8.038, -8.373, 5.898], [-8.038, 0.76, 5.898], [-12.524, -5.328, 6.732], [-4.921, -5.328, 6.732], [-4.921, 0.76, 6.732], [-4.921, -2.284, 6.732], [-6.701, -6.85, 7.024], [-6.701, -3.806, 7.024], [-6.701, 2.282, 7.024], [-6.701, -0.762, 7.024], [-10.192, -5.328, 7.208], [-10.192, -2.284, 7.208], [-2.59, 0.76, 7.208], [-2.59, -2.284, 7.208], [-11.029, -3.806, 7.711], [-3.426, -3.806, 7.711], [-11.029, -6.85, 7.711], [-3.426, -0.762, 7.711], [-14.543, -5.328, 7.935], [-6.94, -5.328, 7.935], [-6.94, 0.76, 7.935], [-6.94, -2.284, 7.935], [-8.71, -3.806, 8.189], [-8.71, -0.762, 8.189], [-8.71, -6.85, 8.189], [-1.108, -0.762, 8.189], [-13.153, -3.806, 9.075], [-5.55, -3.806, 9.075], [-13.153, -6.85, 9.075], [-5.55, -0.761, 9.075], [-10.775, -5.328, 9.488], [-10.775, -2.284, 9.488], [-3.172, 0.761, 9.488], [-3.172, -2.284, 9.488], [-7.636, -5.327, 10.375], [-7.636, -2.283, 10.375], [-7.636, -8.372, 10.375], [-7.636, 0.761, 10.375], [-9.412, -3.804, 10.648], [-9.411, -0.76, 10.651], [-9.409, -6.849, 10.647], [-1.805, -0.76, 10.65], [-12.909, -5.326, 10.839], [-5.307, -5.326, 10.843], [-5.306, 0.762, 10.838], [-5.308, -2.283, 10.842], [-6.144, -6.847, 11.343], [-6.145, -3.804, 11.346], [-6.143, 2.285, 11.339], [-6.144, -0.76, 11.34], [-9.658, -5.326, 11.588], [-9.659, -2.279, 11.592], [-2.054, 0.761, 11.591], [-2.053, -2.28, 11.593], [-11.423, -3.801, 11.858], [-3.82, -3.803, 11.858], [-11.42, -6.845, 11.849], [-3.819, -0.76, 11.849], [-8.298, -3.802, 12.726], [-8.296, -0.753, 12.733], [-8.296, -6.849, 12.73], [-0.688, -0.758, 12.739], [-13.518, -5.326, 13.091], [-5.92, -5.325, 13.103], [-5.917, 0.765, 13.089], [-5.912, -2.277, 13.101], [-10.362, -5.329, 14.068], [-10.372, -2.272, 14.077], [-2.744, 0.765, 14.054], [-2.755, -2.276, 14.073], [-12.144, -3.797, 14.279], [-4.544, -3.794, 14.283], [-12.129, -6.841, 14.25], [-4.524, -0.758, 14.24], [-8.047, -5.326, 14.501], [-8.055, -2.274, 14.506], [-8.02, -8.372, 14.533], [-8.035, 0.771, 14.538], [-8.832, -3.804, 14.958], [-8.824, -0.755, 14.976], [-8.814, -6.852, 14.968], [-1.195, -0.748, 14.997], [-12.402, -5.328, 15.09], [-4.837, -5.317, 15.139], [-4.79, 0.763, 15.062], [-4.812, -2.26, 15.137], [-6.539, -6.863, 15.437], [-6.562, -3.778, 15.425], [-6.513, 2.291, 15.453], [-6.528, -0.737, 15.42], [-11.286, -6.946, 16.884], [-16.172, -8.37, 17.283], [-16.228, -11.424, 17.209], [-18.575, -6.841, 16.797], [-18.692, -9.881, 16.878], [-11.222, -3.756, 16.915], [-20.844, -7.914, 17.93], [-21.099, -11.207, 17.968], [-16.078, -5.265, 17.35], [-16.404, -2.324, 17.162], [-10.854, -5.974, 20.323], [-13.724, -7.45, 19.63], [-14.688, -10.542, 20.329], [-16.191, -5.258, 20.164], [-16.752, -8.52, 20.175], [-17.75, -11.74, 20.316], [-19.303, -6.322, 20.162], [-19.844, -9.893, 20.358], [-13.097, -4.363, 19.922], [-22.853, -10.928, 20.197], [-9.922, -4.997, 22.765], [-12.964, -6.214, 22.765], [-13.724, -9.563, 22.765], [-15.244, -4.084, 22.765], [-16.005, -7.432, 22.765], [-16.765, -10.781, 22.765], [-18.286, -5.301, 22.765], [-19.046, -8.65, 22.765], [-19.806, -11.999, 22.765], [-22.087, -9.868, 22.765], [-12.457, -8.041, 25.433], [-15.498, -9.259, 25.433], [-16.258, -12.608, 25.433], [-17.779, -7.128, 25.433], [-18.539, -10.476, 25.433], [-11.696, -4.692, 25.433], [-20.82, -8.346, 25.433], [-21.58, -11.694, 25.433], [-14.738, -5.91, 25.433], [-17.018, -3.779, 25.433]]}, "work_of_adhesion_is_capped": "The calculated work to part is larger than the metal's own work of cohesion, so the work of adhesion is the latter. The work to part is the interface's, and a margin of under about 0.1 J/m² doesn't settle which would break first.", "notes_on_the_results": {"warnings": ["The first layer's atoms have moved sideways against one another by 0.8 Å in rms, so that layer has turned or rearranged under the rest of the film, and the results are for that structure. In PET-MAD this placing takes 3.47 J/m² to part, against a median of 3.46 for all 16.", "Relaxed from where they part, the two sides would give 3.64 J/m². The work to part is less, since a side lies lower when it's relaxed as it was first made."]}, "run_times": ["search of a film's placings with PET-MAD (136 atoms): 186 s on 16 vCPUs (AMD EPYC).", "r²SCAN+rVV10 relaxation of a slab, 8 runs (40 to 136 atoms): 2,304 to 6,386 s each on 16 vCPUs (AMD EPYC, Intel Xeon).", "r²SCAN+rVV10 relaxation of a slab, 2 runs (96 atoms): 89 to 236 s each on 16 vCPUs (AMD EPYC, Intel Xeon)."]}